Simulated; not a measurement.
{"formula": "LaPdIn4", "space_group": "Cmcm", "property": "vacancy", "of": {"defect": "In vacancy", "site": ["In", "4c", 0, 0.5699, 0.25], "charge": 0}, "method": {"name": "r²SCAN supercell, relaxed in a fixed cell", "program": "dft", "known_error": "In 25 pure metals the vacancy's energy was 0.3 eV from the measured one on average and up to 1.1 eV off; no alloy or metallic compound was checked, and of magnetic compounds only two oxides, whose O vacancies were 0.3 and 0.9 eV too high."}, "notes": ["It is in a supercell of 48 atoms that repeats every 11.0 Å.", "In the compound the chemical potential of In is at most its element's, and wherever it is lower, the vacancy costs less by as much.", "An element's sites are numbered in the order in which the structure lists them."], "structure": {"cell": {"a": 4.593, "b": 17.072, "c": 7.385}, "sites": [["La", "4c", 0, 0.3809, 0.25], ["Pd", "4c", 0, 0.725, 0.25], ["In", "4a", 0, 0, 0], ["In", "4c", 0, 0.5699, 0.25], ["In", "8f", 0, 0.1844, 0.05]], "relaxed_in": "r²SCAN", "starting_structure": "a calculated one from the Open Quantum Materials Database"}, "values": {"formation_energy_with_its_atom_put_in_its_element_eV": 1.06, "the_same_with_no_atom_moved_eV": 1.16, "element_as": "tetragonal In (space group I4/mmm)", "change_of_net_moment_muB": 0.0}, "ground_state": {"method": "r²SCAN", "program": "dft", "energy_above_hull_meV_per_atom": 0, "magnetic_order": "none"}, "notes_on_the_results": {"notes": ["Of the sites that DFT relaxed, the cheapest is In2.", "Relaxing moves the nearest atoms: 1 Pd by 0.03 Å inwards; 4 In by 0.06 Å inwards.", "A learned potential (PET-OMat) gave DFT its first guesses, and found no other low minimum by pushing the atoms around this vacancy. Also relaxed: In1, 0.05 eV higher (its largest move is In's 0.20 Å); In3, 0.42 eV higher (its largest move is In's 0.30 Å). Part of that comparison is only on the relaxation's coarser k-points."]}, "run_times": {"this_property": ["The learned potential PET-OMat, relaxations of a supercell with a vacancy (47 atoms, 3 defect positions): 35 s on 16 vCPUs (AMD EPYC).", "r²SCAN relaxation in a fixed cell, 4 runs (18 k-points): from 31 s (47 atoms, 4 steps) to 74 s (47 atoms, 5 steps) on 16 vCPUs (AMD EPYC), summing to 3.3 min.", "r²SCAN single point, 12 runs: from 19 s (47 atoms, 18 k-points) to 2.7 min (47 atoms, 140 k-points) on 16 vCPUs, summing to 15 min.", "r²SCAN single point (12 atoms, 72 k-points): 17 s on 4 vCPUs (AMD EPYC).", "Together these used 5.1 vCPU-hours.", "Its runs, timed or not, include those on the perfect crystal, but not any shared ones behind its element's energy."]}}